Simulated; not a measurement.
{"formula": "Sr2Ti7O16", "space_group": "R-3", "property": "relaxed structure and formation energy", "method": {"name": "r²SCAN", "program": "dft", "known_error": "On oxides and halides in our tests, it missed measured formation enthalpies by 0.07 eV per atom and volumes by 1% on average. Its competing phases and elements may have used any of our builds. Put on one zero, their energies agreed within 0.13 meV per atom in nine of ten, but about one magnetic run in fifty ended in another state."}, "notes": ["A learned potential took the relaxation's first steps, and DFT finished it. No distortion of lower symmetry was looked for, except any that an order of spins or orbitals brings, so the crystal may be unstable against one.", "The hull is built from a list of measured and predicted phases of these elements, in the same method. Most of those were relaxed by a learned potential and then loosely by DFT, which in a few left the potential's cell as it was.", "In our tests the cohesive energies of 22 transition metals missed by 0.4 eV per atom on average, and a compound carries its elements' errors in proportion.", "A label such as Ti1 counts that element's sites, in the structure's order.", "The formation energy is relative to fcc Sr (ferromagnetic in r²SCAN, unlike the real metal; the moments lower that metal by about 8 meV per Sr atom), ω-Ti (lower in r²SCAN than its usual form) and O₂ molecules.", "Our list of phases has no other structure of this formula, so none was compared.", "The gap in r²SCAN is typically 20 to 30% too narrow, by our tests."], "structure": {"cell": {"a": 6.094, "c": 25.025}, "sites": [["Sr", "6c", 0, 0, 0.3333], ["Ti", "3a", 0, 0, 0], ["Ti", "18f", 0.0007, 0.3731, 0.8831], ["O", "6c", 0, 0, 0.2323], ["O", "6c", 0, 0, 0.4322], ["O", "18f", 0.0059, 0.2699, 0.9551], ["O", "18f", 0.0171, 0.2837, 0.1373]], "relaxed_in": "r²SCAN", "before_relaxation": {"source": "a guess, made by putting other elements into a known structure and scaling its cell", "space_group": "R-3", "cell": {"a": 6.057, "c": 25.364}, "sites": [["Sr", "6c", 0, 0, 0.3337], ["Ti", "3a", 0, 0, 0], ["Ti", "18f", 0.0023, 0.37, 0.8846], ["O", "6c", 0, 0, 0.2358], ["O", "6c", 0, 0, 0.4299], ["O", "18f", 0.0056, 0.2776, 0.9572], ["O", "18f", 0.013, 0.2861, 0.1368]]}}, "values": {"formation_energy_eV_per_atom": -3.308, "energy_above_hull_meV_per_atom": 69, "cohesive_energy_eV_per_atom": 6.58, "band_gap_eV": 2.97, "gap_is_direct": false, "least_direct_gap_eV": 3.04, "density_g_per_cm3": 4.74, "volume_Å3_per_atom": 10.73, "magnetic_order": "none", "dimensions_of_bonding": 3, "is_polar": false, "nearest_neighbours_Å": {"Ti–O": 1.91, "Sr–O": 2.48}, "neighbours": {"Sr": "8 O at 2.48 to 2.55 Å", "Ti1": "6 O at 1.98 Å [TiO₆ octahedron]", "Ti2": "7 O at 1.91 to 2.21 Å", "O1 and O2": "3 Ti at 1.96 to 1.98 Å and 1 Sr at 2.48 to 2.53 Å", "O3": "2 Ti at 1.91 and 1.98 Å (144° apart) and 2 Sr at 2.50 and 2.55 Å", "O4": "4 Ti at 2.00 to 2.21 Å"}, "shortest_distances_of_other_pairs_Å": {"Ti–Ti": 3.15, "Sr–Ti": 3.5, "Sr–Sr": 3.52}, "lowest_mixture_of_other_formulas": [{"formula": "TiO2", "space_group": "I4_1/amd", "share_of_atoms": 0.6, "formation_energy_eV_per_atom": -3.326, "structure_is_from": "the Materials Project"}, {"formula": "SrTiO3", "space_group": "I4/mcm", "share_of_atoms": 0.4, "formation_energy_eV_per_atom": -3.454, "structure_is_from": "the Materials Project"}], "energy_above_that_mixture_meV_per_atom": 69}, "notes_on_the_results": {"notes": ["Through its 8 O, Sr shares edges with 3 Sr and 9 Ti. Through its 6 O, Ti1 shares edges with 6 Sr, and corners with 6 Ti (Ti–O–Ti 144°). Through its 7 O, Ti2 shares edges with 2 Sr and 7 Ti, and corners with 3 Ti.", "The TiO₂ in the mixture lies 14 meV per atom below its usual form, which is in space group P4_2/mnm (COD 9001681).", "The relaxed crystal is itself among the listed phases, one built by analogy.", "No moments survive from a start with parallel spins.", "The band gap is indirect, from the zone-boundary point k = (0, 0, 1.5) to a point near k = (0.33, −0.05, 1.44). The least direct gap lies at the zone-boundary point k = (0, 0, 1.5). Here k is in the reciprocal axes of the conventional cell."]}, "run_times": {"relaxation_and_ground_state": ["The learned potential PET-MAD, first guess at the structure, which DFT may not use (25 atoms): 16 s on 4 vCPUs (AMD EPYC).", "r²SCAN single point (25 atoms, 49 k-points, spin-polarised): 16 s on 4 vCPUs (AMD EPYC).", "r²SCAN single point (25 atoms, 196 k-points): 10 s on 16 vCPUs (AMD EPYC).", "r²SCAN relaxation (25 atoms, 49 k-points, 6 steps): 5 s on 16 vCPUs (AMD EPYC).", "r²SCAN single point with band energies, 2 runs (25 atoms, 49 k-points): 7 s (bands at 51 k-points) and 7 s (bands at 21 k-points) on 16 vCPUs (AMD EPYC).", "r²SCAN single point with band energies (25 atoms, 49 k-points, bands at 15 k-points): 15 s on 4 vCPUs (AMD EPYC).", "Together these used 11 vCPU-minutes."]}}